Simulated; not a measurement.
{"formula": "CuBeGaSe3", "space_group": "Cm", "property": "self-trapping of a carrier as a small polaron", "of": {"carrier": "hole"}, "method": {"name": "r²SCAN supercell at one k-point, searched from several distortions in PBEsol, with the carrier's self-interaction avoided by taking its energy from an orbital of the distorted, neutral cell and its forces from a run with a twentieth of it", "program": "VASP 6.6.1, with our DFT code for the permittivities", "known_error": "In 34 cases in oxides and halides, of which only three were free holes, it agreed with measurement on whether a carrier traps itself."}, "notes": ["A starting distortion around a single atom was calculated for Cu and Se, and for no other element.", "Only a few of the crystal's bonds and sites were distorted, so a trap elsewhere isn't ruled out.", "The remaining notes are on the crystal's structure and ground state.", "r²SCAN puts Cu's and Ag's filled d levels too high, so such a compound's gap is typically 0.6 to 1.1 eV too narrow, and can close."], "values": {"trapping_energy_eV": 0.0}, "structure": {"cell": {"a": 12.736, "b": 3.841, "c": 5.482, "beta": 115.42}, "sites": [["Cu", "2a", 0, 0, 0], ["Be", "2a", 0.3395, 0, 0.3417], ["Ga", "2a", 0.6694, 0, 0.6829], ["Se", "2a", 0.1771, 0, 0.4139], ["Se", "2a", 0.4933, 0, 0.7338], ["Se", "2a", 0.8373, 0, 0.1153]], "relaxed_in": "r²SCAN", "starting_structure": "a calculated one, made by putting other elements into a structure from the Materials Project or the Crystallography Open Database and relaxing it with the learned potential PET-OMat"}, "ground_state": {"method": "r²SCAN", "program": "our DFT code", "energy_above_hull_meV_per_atom": 27, "magnetic_order": "none"}, "notes_on_the_results": {"notes": ["The supercell has 54 atoms, and its images lie 11.5 Å apart. In that cell, at one mean-value k-point, away from Γ, VASP relaxed seven starting distortions with PBEsol, in which none bound the hole, and then the likeliest of them with r²SCAN. In r²SCAN, at that k-point, the undistorted cell's highest filled orbital is 59% on Cu and 38% on Se, counting only what lies within spheres about the atoms.", "No self-trapped hole was found. From the likeliest starting structure it spread too far to count as localised in both functionals, even when the forces that it exerts on the atoms were artificially increased. So the trapping energy is given as 0. A large polaron, wider than the cell, isn't ruled out."]}, "run_times": {"this_property": ["Our DFT code, r²SCAN single point (6 atoms, 72 k-points): 5 s on 4 vCPUs (AMD EPYC 9R45).", "Our DFT code, r²SCAN DFPT Γ-point phonons, permittivity and Born charges with their ground state (6 atoms, 192 k-points, 1,296-point k-mesh for the density and further k-points of its own for the field's response): 2.0 min on 16 vCPUs (AMD EPYC).", "pydefect, finite-size charge corrections: 2 s on 4 vCPUs (AMD EPYC)."]}}